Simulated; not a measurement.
{"formula": "ZrB2", "space_group": "P6/mmm", "property": "the elastic constants, and the bulk, shear and Young's moduli", "method": {"name": "small strains, starting from the crystal as relaxed in PBE+D3", "program": "our DFT code", "run_in": "PBE+D3", "as_run": ["Our DFT code strained the relaxed crystal, in PBE+D3."], "in_general": "The cell is strained slightly along each independent direction, its atoms are relaxed, and the elastic constants are read from the stresses, in the ground state's own method and magnetic order. The moduli are Hill's means for a dense polycrystal at 0 K. They say how a perfect crystal gives at first, and nothing of when it yields or breaks. Our DFT code, VASP or ABINIT gives the forces and stresses, and our own scripts fit the constants to them. Outside our DFT code they also relax the atoms, and they correct VASP's stress for its cutoff."}, "notes": ["Our DFT code strained the relaxed crystal, in PBE+D3."], "structure": {"cell": {"a": 3.145, "c": 3.509}, "sites": [["Zr", "1a", 0, 0, 0], ["B", "2d", "1/3", "2/3", 0.5]], "relaxed_in": "PBE+D3", "starting_structure": "a measured one from the Crystallography Open Database"}, "values": {"bulk_modulus_in_GPa": 251, "shear_modulus_in_GPa": 246, "Young's_modulus_in_GPa": 556}, "notes_on_the_results": {"notes": ["Elastic constants in GPa (atoms relaxed under strains of about 2%, x along a and y in the plane of a and b): C₁₁ = 591, C₁₂ = 55.0, C₁₃ = 129, C₃₃ = 454, C₄₄ = 270.", "A polycrystal, by Hill's mean: bulk modulus 251 GPa, shear modulus 246 GPa, Young's modulus 556 GPa, Poisson's ratio 0.13."]}, "run_times": {"this_calculation": ["Our DFT code, PBE+D3 relaxation in a fixed cell for the elastic constants, 2 runs (3 atoms, 11,109 k-points, 1 step): 3 to 7 s each on 4 vCPUs.", "Our DFT code, PBE+D3 relaxation in a fixed cell for the elastic constants, 2 runs (3 atoms, 11,109 k-points, 3 steps): 9 to 10 s each on 16 vCPUs (AMD EPYC).", "Together these used 5.7 vCPU-minutes."]}}